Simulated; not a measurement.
{"formula": "CsRu(SO4)2", "space_group": "C2/m", "property": "band gap", "method": {"name": "HSE06, without phonons or spin–orbit coupling", "program": "dft", "known_error": "In our one test on a magnet of a 4d or 5d metal HSE06's gap was about 2 eV wider than the measured one, and in 44 magnetic insulators of 3d metals it missed by 0.7 eV on average."}, "notes": ["Whether the gap is direct is judged in the zone of the magnetic cell, which is twice as large as the crystal's primitive cell and folds its bands.", "An atomic sphere holds only a third to three quarters of a 4d or 5d ion's spin.", "The remaining notes are on the crystal's structure and ground state.", "r²SCAN can choose the wrong magnetic order, or give one to a crystal that really has none."], "caution": "The crystal's structure or ground state is in some doubt; see the notes after the results.", "structure": {"cell": {"a": 8.177, "b": 5.218, "c": 8.652, "beta": 96.27}, "sites": [["Cs", "2a", 0, 0, 0], ["Ru", "2c", 0, 0, 0.5], ["S", "4i", 0.38, 0, 0.6783], ["O", "4i", 0.2536, 0, 0.5442], ["O", "4i", 0.3205, 0, 0.8299], ["O", "8j", 0.0098, 0.2696, 0.3318]], "relaxed_in": "r²SCAN", "starting_structure": "a calculated one from the Open Quantum Materials Database"}, "values": {"band_gap_eV": 2.4, "gap_type": "direct", "least_direct_gap_eV": 2.4, "sizes_of_the_largest_moments_within_atomic_spheres_μB": {"Ru": 0.65}}, "ground_state": {"method": "r²SCAN", "program": "dft", "energy_above_hull_meV_per_atom": 0, "band_gap_eV": 0.76, "magnetic_order": "antiferromagnetic"}, "notes_on_the_results": {"notes": ["The remaining notes are on the crystal's structure and ground state.", "The ground state leaves out spin–orbit coupling, which is strong on Ru, and can change or remove the moments, and with them the order and any gap."]}, "run_times": {"this_property": ["HSE06 single point with band energies (24 atoms, 20 k-points, bands at 7 k-points, spin-polarised): 48 s on 16 vCPUs (Intel Xeon)."]}}